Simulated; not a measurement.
{"material": "LiPt7", "structure_type": "space group Fm-3m", "space_group": "Fm-3m (225)", "method": "Plane-wave PAW DFT, on a perfect, fully ordered crystal. r²SCAN, PBEsol and RPBE each relaxed it at 0 K within its space group, and searched its primitive cell for a lower electronic or magnetic state. Each keeps its own lattice. The main method is r²SCAN, whose lattice and moments any further method takes, with no such search. Spin–orbit coupling is left out unless it's named. Each film or square line is a flawless single crystal at 295 K, with the bulk's bands, and with walls that are assumed to scatter every electron diffusely. Grain boundaries, liners, surface states and confinement are left out, so the narrowest widths only show that model's limit. It's solved in the relaxation-time approximation, in which each state takes the transport time of the nearest patch of the Fermi surface in the bulk's full Boltzmann solution for scattering by phonons. A mean is over 192 evenly spread orientations, as for long grains in series.", "lab_check": "This model passed its lab check on elemental metals' films. With diffuse faces the main method differed from 16 measured rises in resistivity of thin single-crystal films, of 6 elemental metals and nearly all from one laboratory, by 39% on average (12 too low), where our limit for passing is 50%, and gave about half of the one magnet's. It differed from 12 less certain values by a factor of 1.5 on average. An earlier study of this model missed a stricter limit on more films. Lines are unchecked. No compound has a firm check.", "conventional_cell_by_method": {"r²SCAN": {"a_A": 7.7973}, "PBEsol": {"a_A": 7.7536}, "RPBE": {"a_A": 7.9043}}, "primitive_cell_in_r²SCAN": {"vectors_A": [[0.0, 3.8987, 3.8987], [3.8987, 0.0, 3.8987], [3.8987, 3.8987, 0.0]], "fractional_sites": [["Li", 0.0, 0.0, 0.0], ["Pt", 0.5, 0.5, 0.5], ["Pt", 0.5, 0.0, 0.0], ["Pt", 0.0, 0.5, 0.5], ["Pt", 0.0, 0.5, 0.0], ["Pt", 0.5, 0.0, 0.5], ["Pt", 0.0, 0.0, 0.5], ["Pt", 0.5, 0.5, 0.0]]}, "largest_difference_from_a_fuller_solution_on_the_Cartesian_axes_at_5_to_20_nm_percent": {"r²SCAN": 0.4, "PBEsol": 0.5, "RPBE": 0.5, "r²SCAN with spin–orbit coupling": 0.2}, "widths_nm": [2, 3, 4, 5, 7, 10, 15, 20, 30, 50], "mean_resistivity_uohm_cm": {"r²SCAN": {"bulk": 11.0, "film": [24.6, 20.4, 18.2, 16.8, 15.2, 13.9, 12.9, 12.4, 11.9, 11.6], "line": [38.8, 29.8, 25.2, 22.4, 19.1, 16.6, 14.7, 13.7, 12.8, 12.1]}, "PBEsol": {"bulk": 9.21, "film": [21.9, 18.0, 15.9, 14.6, 13.1, 11.9, 11.0, 10.5, 10.0, 9.7], "line": [35.6, 27.0, 22.6, 19.9, 16.8, 14.5, 12.7, 11.8, 10.9, 10.2]}, "RPBE": {"bulk": 11.6, "film": [25.3, 21.0, 18.8, 17.4, 15.7, 14.5, 13.5, 13.0, 12.5, 12.1], "line": [39.7, 30.5, 25.8, 23.0, 19.7, 17.2, 15.3, 14.3, 13.4, 12.6]}, "r²SCAN with spin–orbit coupling": {"bulk": 14.9, "film": [30.6, 25.7, 23.1, 21.5, 19.6, 18.1, 17.0, 16.4, 15.9, 15.5], "line": [47.0, 36.5, 31.1, 27.8, 24.0, 21.2, 19.0, 17.9, 16.9, 16.1]}}, "least_and_most_of_the_orientations_tried_in_r²SCAN_uohm_cm": {"film": {"5 nm": [14.7, 18.8], "10 nm": [13.0, 14.8], "20 nm": [12.0, 12.8]}, "line": {"5 nm": [19.4, 24.8], "10 nm": [15.5, 17.9], "20 nm": [13.3, 14.4]}}, "by_top_face_in_r²SCAN_uohm_cm": {"(001), with the current along [110]": {"film": {"5 nm": 16.6, "10 nm": 14.0, "20 nm": 12.5}, "line": {"5 nm": 19.4, "10 nm": 15.6, "20 nm": 13.4}}, "(001), with the current at right angles to [110]": {"film": {"5 nm": 16.6, "10 nm": 14.0, "20 nm": 12.5}, "line": {"5 nm": 19.5, "10 nm": 15.6, "20 nm": 13.4}}, "(110), with the current along [1-10]": {"film": {"5 nm": 15.3, "10 nm": 13.2, "20 nm": 12.1}, "line": {"5 nm": 19.5, "10 nm": 15.6, "20 nm": 13.4}}, "(110), with the current at right angles to [1-10]": {"film": {"5 nm": 18.8, "10 nm": 14.8, "20 nm": 12.8}, "line": {"5 nm": 24.8, "10 nm": 17.9, "20 nm": 14.4}}, "(111), with the current along [10-1]": {"film": {"5 nm": 14.7, "10 nm": 13.0, "20 nm": 12.1}, "line": {"5 nm": 19.4, "10 nm": 15.5, "20 nm": 13.3}}, "(111), with the current at right angles to [10-1]": {"film": {"5 nm": 14.7, "10 nm": 13.0, "20 nm": 12.1}, "line": {"5 nm": 22.4, "10 nm": 16.5, "20 nm": 13.6}}}, "mean_resistivity_of_a_10_nm_line": {"range_across_methods_as_percent_of_their_mean": 39.0, "over_copper's_in_the_same_functional": {"r²SCAN": 2.05, "PBEsol": 1.81, "RPBE": 1.98, "r²SCAN with spin–orbit coupling": 2.61}}, "mean_resistivity_of_a_5_nm_line": {"range_across_methods_as_percent_of_their_mean": 34.0, "over_copper's_in_the_same_functional": {"r²SCAN": 1.54, "PBEsol": 1.39, "RPBE": 1.49, "r²SCAN with spin–orbit coupling": 1.92}}, "run_times": ["r²SCAN relaxation of the crystal, with a search for lower electronic states, in the DFT code (8 atoms): 91 s on 32 vCPUs (AMD EPYC 9755).", "PBEsol relaxation of the crystal, with a search for lower electronic states, in the DFT code (8 atoms): 38 s on 32 vCPUs (AMD EPYC 9755).", "RPBE relaxation of the crystal, with a search for lower electronic states, in the DFT code (8 atoms): 41 s on 32 vCPUs (AMD EPYC 9755).", "r²SCAN phonons and phonon-limited resistivity, in the DFT code (8 atoms): 110 s on one H100.", "PBEsol phonons and phonon-limited resistivity, in the DFT code (8 atoms): 106 s on one H100.", "RPBE phonons and phonon-limited resistivity, in the DFT code (8 atoms): 114 s on one H100.", "r²SCAN with spin–orbit coupling phonons and phonon-limited resistivity, in the DFT code (8 atoms): 332 s on one H100."]}